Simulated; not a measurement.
{"formula": "CePd2Ge", "space_group": "Pnma", "property": "Bader charges", "method": {"name": "r²SCAN, with Bader's analysis of the density", "program": "our DFT code", "known_error": "In our tests on over 100 crystals, our DFT code's and VASP's mean charges of an element differed by 0.01 e in the median, and by about 0.3 e at most, in perchlorates, where our DFT code's match a calculation with all the electrons."}, "notes": ["A Bader charge is not an oxidation state: in a salt it's usually smaller, and in an alloy it also counts how the atoms share the space.", "Our own script averages the atoms' charges, and gives any maximum of the density on a bond between two like atoms of a non-metal or metalloid to those atoms.", "Electrons between the atoms, as in an electride, count as an atom's unless the density has a maximum there.", "The remaining notes are on the crystal's structure and ground state.", "r²SCAN leaves the 4f electron of trivalent Ce at the Fermi level, which can make an insulator a metal. A partly filled 4f shell has several states in r²SCAN, and a calculation can end in one that is up to 0.1 eV per atom above the lowest.", "r²SCAN can give a metal moments that are too large, or that the real one lacks, and can choose the wrong order."], "caution": "The crystal's structure or ground state is in some doubt; see the notes after the results.", "values": {"mean_charges_e": {"Ce": 1.53, "Pd": -0.68, "Ge": -0.18}, "mean_basin_volumes_Å3": {"Ce": 20.4, "Pd": 20.1, "Ge": 17.2}}, "structure": {"cell": {"a": 7.769, "b": 6.946, "c": 5.766}, "sites": [["Ce", "4c", 0.0386, 0.25, 0.1556], ["Pd", "8d", 0.1751, 0.0509, 0.59], ["Ge", "4c", 0.3773, 0.25, 0.8429]], "relaxed_in": "r²SCAN", "starting_structure": "a calculated one from the Materials Project"}, "ground_state": {"method": "r²SCAN", "program": "our DFT code", "energy_above_hull_meV_per_atom": 7, "magnetic_order": "ferromagnetic", "kind_of_order_is_decided_in_this_method": false}, "notes_on_the_results": {"notes": ["The remaining notes are on the crystal's structure and ground state.", "The magnetic order is undecided, since the lowest states are too close to rank with confidence."]}, "run_times": {"this_property": ["Our DFT code, r²SCAN single point with Bader charges, with its SCF unconverged (32 atoms, 180 k-points, spin-polarised): 26 min on 16 vCPUs (AMD EPYC).", "Our DFT code, r²SCAN single point with Bader charges (32 atoms, 180 k-points, spin-polarised): 2.4 h on 32 vCPUs (Intel Xeon).", "Together these used 84 vCPU-hours."]}}